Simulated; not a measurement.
{"formula": "C10H15NO2S", "space_group": "P2_1", "property": "spin–orbit splittings at the band edges", "method": {"name": "r²SCAN with spin–orbit coupling", "program": "dft", "known_error": "In our tests on 11 semiconductors with no atom heavier than tellurium, r²SCAN's split-off energies were typically 5% under the measured ones (in Carrier and Wei, arXiv:cond-mat/0403409), while its gaps are usually too narrow, and its spin splittings have had only one test against measurement (Sakano et al., arXiv:1205.3005)."}, "notes": ["The bands, and so the gap, were made self-consistent with spin–orbit coupling, with no atom moved.", "Coordinates of k are in the reciprocal axes of the conventional cell.", "The remaining notes are on the crystal's structure and ground state.", "In a crystal of molecules, the gap in r²SCAN+rVV10 was typically 35 to 45% narrower than by G₀W₀ in our tests."], "values": {"r²SCAN_gap_without_the_coupling_eV": 3.53, "r²SCAN_gap_with_the_coupling_eV": 3.53, "valence_top_at": "zone-boundary point k = (0, 0, 0.5)", "conduction_bottom_at": "near k = (0, 0.17, 0.33)", "valence_spin_splitting_meV": 0, "valence_spin_splitting_coefficient_α_eV_Å": "under 0.05", "conduction_spin_splitting_meV": 0}, "structure": {"cell": {"a": 6.727, "b": 6.198, "c": 12.265, "beta": 101.33}, "sites": [["C", "2a", 0.1048, 0.0117, 0.3732], ["C", "2a", 0.1234, 0.8367, 0.3042], ["C", "2a", 0.1826, 1, 0.4862], ["C", "2a", 0.2251, 0.6465, 0.3478], ["C", "2a", 0.2574, 0.2785, 0.8487], ["C", "2a", 0.2608, 0.0481, 0.8063], ["C", "2a", 0.2798, 0.8114, 0.5301], ["C", "2a", 0.3006, 0.6376, 0.4625], ["C", "2a", 0.3507, 0.2922, 0.9725], ["C", "2a", 0.3623, 0.4334, 0.7816], ["H", "2a", 0.0325, 0.1576, 0.3364], ["H", "2a", 0.0631, 0.6776, 0.0237], ["H", "2a", 0.1684, 0.1375, 0.5387], ["H", "2a", 0.2063, 0.5187, 0.2064], ["H", "2a", 0.1815, 0.0349, 0.7199], ["H", "2a", 0.1921, 0.9352, 0.8562], ["H", "2a", 0.2876, 0.1715, 0.0211], ["H", "2a", 0.3004, 0.4208, 0.6926], ["H", "2a", 0.3305, 0.4516, 1.0061], ["H", "2a", 0.345, 0.8012, 0.6181], ["H", "2a", 0.3498, 0.6, 0.8079], ["H", "2a", 0.3781, 0.4919, 0.496], ["H", "2a", 0.4187, 0.0018, 0.8098], ["H", "2a", 0.5133, 0.2633, 0.9819], ["H", "2a", 0.5228, 0.3904, 0.7958], ["O", "2a", 0.0022, 0.0914, 0.1327], ["O", "2a", 0.254, 0.4759, 0.2862], ["N", "2a", 0.1288, 0.7025, 0.1054], ["S", "2a", 0.0093, 0.863, 0.1632]], "relaxed_in": "r²SCAN+rVV10", "starting_structure": "a measured one from the Crystallography Open Database"}, "ground_state": {"method": "r²SCAN+rVV10", "program": "dft", "energy_above_hull_meV_per_atom": 183, "magnetic_order": "none"}, "notes_on_the_results": {"notes": ["Without the coupling, neither edge is a threefold level that lies clear of the other bands, so no split-off energy is given.", "Spins at the valence edge: the band's two branches lie within 1 meV of each other. Near the zone-boundary point k = (0, 0, 0.5) they have no splitting that is linear in k, or one with a coefficient under 0.05 eV Å.", "Spins at the conduction edge: the band's two branches lie within 1 meV of each other. The edge lies 0.190 Å⁻¹ from the zone-boundary point k = (0, 0, 0.5), where time reversal makes them meet, and 6.1 meV lower than the band there. That is more than the splitting, so the edge has been moved by something else, and no linear coefficient describes it.", "The remaining notes are on the crystal's structure and ground state.", "Its volume ends 8% smaller than in the measured structure from which it began. The calculation leaves out thermal and zero-point expansion."]}, "run_times": {"this_property": ["r²SCAN single point, 2 runs (58 atoms): 7 s (24 k-points) and 16 s (90 k-points) on 16 vCPUs (AMD EPYC).", "r²SCAN single point with band energies, 2 runs (58 atoms, 24 k-points): 19 s (bands at 31 k-points) and 27 s (bands at 74 k-points) on 16 vCPUs (AMD EPYC).", "r²SCAN+SOC single point with band energies (58 atoms, 24 k-points, with a search for the band edges over many further k-points): 1.8 min on 16 vCPUs (AMD EPYC).", "Together these used 46 vCPU-minutes."]}}